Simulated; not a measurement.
{"formula": "CaMn2Al10", "space_group": "Cmcm", "property": "relaxed structure and formation energy", "method": {"name": "r²SCAN", "program": "dft", "known_error": "On magnetic metals in our tests, it missed measured formation enthalpies by 0.08 eV per atom and volumes by 2% on average. Its competing phases and elements may have used any of our builds. Put on one zero, their energies agreed within 0.13 meV per atom in nine of ten, but about one magnetic run in fifty ended in another state."}, "notes": ["A learned potential took the relaxation's first steps, and DFT finished it. No distortion of lower symmetry was looked for, except any that an order of spins or orbitals brings, so the crystal may be unstable against one.", "The hull is built from a list of measured and predicted phases of these elements, in the same method. Most of those were relaxed by a learned potential and then loosely by DFT, which in a few left the potential's cell as it was.", "In our tests the cohesive energies of 22 transition metals missed by 0.4 eV per atom on average, and a compound carries its elements' errors in proportion.", "The states at the Fermi level are averaged over about 0.1 eV.", "A label such as Al1 counts that element's sites, in the structure's order.", "The formation energy is relative to fcc Ca, antiferromagnetic δ-Mn (lower in r²SCAN than its usual form) and fcc Al.", "Our list of phases has no other structure of this formula, so none was compared.", "r²SCAN can give a metal moments that are too large, or that the real one lacks, and can choose the wrong order."], "structure": {"cell": {"a": 9.046, "b": 10.319, "c": 9.121}, "sites": [["Ca", "4c", 0, 0.1241, 0.25], ["Mn", "8d", 0.25, 0.25, 0], ["Al", "8e", 0.2299, 0, 0], ["Al", "8f", 0, 0.1578, 0.5982], ["Al", "8f", 0, 0.3765, 0.0445], ["Al", "8g", 0.1521, 0.6277, 0.25], ["Al", "8g", 0.2302, 0.3633, 0.25]], "relaxed_in": "r²SCAN", "before_relaxation": {"source": "a calculated one from the Alexandria database", "space_group": "Cmcm", "cell": {"a": 9.031, "b": 10.272, "c": 9.091}, "sites": [["Ca", "4c", 0, 0.1236, 0.25], ["Mn", "8d", 0.25, 0.25, 0], ["Al", "8e", 0.2294, 0, 0], ["Al", "8f", 0, 0.1571, 0.5964], ["Al", "8f", 0, 0.3742, 0.0426], ["Al", "8g", 0.1533, 0.6279, 0.25], ["Al", "8g", 0.2275, 0.3598, 0.25]]}}, "values": {"formation_energy_eV_per_atom": -0.235, "energy_above_hull_meV_per_atom": 0, "cohesive_energy_eV_per_atom": 3.65, "band_gap_eV": 0.0, "states_at_fermi_level_per_eV_per_atom": 0.39, "unenhanced_sommerfeld_coefficient_mJ_per_K2_per_mol_of_atoms": 0.93, "density_g_per_cm3": 3.27, "volume_Å3_per_atom": 16.37, "magnetic_order": "antiferromagnetic", "kind_of_order_is_decided_in_this_method": true, "net_moment_μB_per_formula_unit": 0.0, "dimensions_of_bonding": 3, "is_polar": false, "nearest_neighbours_Å": {"Mn–Al": 2.57, "Al–Al": 2.6, "Ca–Al": 3.15}, "neighbours": {"Ca": "16 Al at 3.15 to 3.63 Å and 4 Mn at 3.46 Å", "Mn": "10 Al at 2.57 to 2.75 Å and 2 Ca at 3.46 Å [icosahedron]", "Al1": "2 Mn at 2.59 Å, 8 Al (2 at 2.71, 4 at 2.79 and 2 at 2.84 Å) and 2 Ca at 3.34 Å [distorted icosahedron]", "Al2": "8 Al at 2.60 to 2.95 Å, 2 Mn at 2.61 Å and 2 Ca at 3.19 and 3.22 Å [distorted icosahedron]", "Al3": "8 Al at 2.60 to 3.02 Å, 2 Mn at 2.64 Å and 1 Ca at 3.21 Å", "Al4": "9 Al at 2.65 to 3.02 Å, 2 Mn at 2.75 Å and 1 Ca at 3.15 Å", "Al5": "2 Mn at 2.57 Å, 8 Al at 2.65 to 2.82 Å and 2 Ca at 3.23 and 3.63 Å"}, "lowest_mixture_of_other_formulas": [{"formula": "Mn3Al10", "space_group": "P6_3/mmc", "share_of_atoms": 0.667, "formation_energy_eV_per_atom": -0.214, "structure_is_from": "the Materials Project"}, {"formula": "CaAl2", "space_group": "Fd-3m", "share_of_atoms": 0.231, "formation_energy_eV_per_atom": -0.363, "structure_is_from": "the Materials Project"}, {"formula": "Al", "share_of_atoms": 0.103}], "energy_above_that_mixture_meV_per_atom": -9}, "run_times": {"relaxation_and_ground_state": ["The learned potential PET-OMat, first guess at the structure, which DFT may not use (26 atoms): 11 s on 4 vCPUs (Intel Xeon).", "r²SCAN single point (26 atoms, 32 k-points, spin-polarised): 27 s on 4 vCPUs (AMD EPYC).", "r²SCAN single point, 23 runs: from 10 s (26 atoms, 108 k-points, light settings) to 40 s (52 atoms, 64 k-points, spin-polarised, light settings) on 16 vCPUs (AMD EPYC), summing to 8.2 min.", "r²SCAN relaxation, 2 runs (spin-polarised, 5 steps): 29 s (26 atoms, 108 k-points) and 31 s (52 atoms, 54 k-points) on 16 vCPUs (AMD EPYC).", "r²SCAN single point with band energies (52 atoms, 120 k-points, bands at 84 k-points, spin-polarised): 1.8 min on 16 vCPUs (AMD EPYC).", "Together these used 3.0 vCPU-hours."]}}